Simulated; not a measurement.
{"formula": "Mn2SnF8", "space_group": "C2/m", "property": "relaxed structure and formation energy", "method": {"name": "r²SCAN+U (U = 1.7 eV on Mn)", "program": "dft", "known_error": "On oxides and halides with a U in our tests, it missed measured formation enthalpies by 0.03 eV per atom and volumes by 1% on average. Its competing phases and elements may have used one too. Put on one zero, their energies agreed within 0.13 meV per atom in nine of ten, but about one magnetic run in fifty ended in another state."}, "notes": ["A learned potential took the relaxation's first steps, and DFT finished it. No distortion of lower symmetry was looked for, except any that an order of spins or orbitals brings, so the crystal may be unstable against one.", "The values with spin–orbit coupling rest on a further run, with no atom moved and the spins started along c. All the others leave it out.", "The hull is built from a list of measured and predicted phases of these elements, in the same method. Most of those were relaxed by a learned potential and then loosely by DFT, which in a few left the potential's cell as it was.", "The energies of the metals with a U, and of O₂, F₂ and Cl₂, each have a shift that is fitted to measured formation enthalpies.", "In our tests on fluorides of Cr and Co, the method favoured the metal's higher valence by about 0.2 eV per metal atom, which bears on the energy above the hull.", "A label such as F1 counts that element's sites, in the structure's order.", "The formation energy is relative to Mn's fitted energy, grey Sn and F₂'s fitted energy.", "Our list of phases has no other structure of this formula, so none was compared.", "Its gap is called direct or indirect in the zone of the magnetic cell, which is twice as large as the crystal's primitive cell and folds its bands.", "In our tests on five chlorides and bromides, the gap in r²SCAN with a U was up to 1.5 eV too narrow. We have tested no fluoride, whose gap may be several eV too narrow.", "r²SCAN+U can choose the wrong magnetic order, or give one to a crystal that really has none."], "values": {"formation_energy_eV_per_atom": -2.834, "energy_above_hull_meV_per_atom": 44, "band_gap_eV": 2.9, "gap_is_direct": false, "least_direct_gap_eV": 2.91, "density_g_per_cm3": 4.54, "volume_Å3_per_atom": 12.66, "magnetic_order": "antiferromagnetic", "kind_of_order_is_decided_in_this_method": true, "net_moment_μB_per_formula_unit": 0.0, "formation_energy_with_spin_orbit_eV_per_atom": -2.831, "band_gap_with_spin_orbit_eV": 2.9, "dimensions_of_bonding": 3, "is_polar": false, "nearest_neighbours_Å": {"Sn–F": 1.95, "Mn–F": 2.09}, "neighbours": {"Mn": "6 F at 2.09 to 2.35 Å [MnF₆ octahedron, uneven bonds, angles 78 to 123°; 2 more F at 2.84 Å]", "Sn": "6 F (2 at 1.95 and 4 at 1.98 Å) [SnF₆ octahedron, angles 87 to 93°]", "F1": "1 Sn at 1.95 Å and 1 Mn at 2.10 Å (Sn–F–Mn 150°)", "F2": "3 Mn (1 at 2.09, 1 at 2.16 and 1 at 2.35 Å)", "F3": "1 Sn at 1.98 Å and 1 Mn at 2.15 Å (Sn–F–Mn 143°)"}, "shortest_distances_of_other_pairs_Å": {"Mn–Mn": 3.31, "Mn–Sn": 3.86}, "lowest_mixture_of_other_formulas": [{"formula": "MnSnF6", "space_group": "R-3", "share_of_atoms": 0.727, "formation_energy_eV_per_atom": -2.85, "structure_is_from": "the Materials Project"}, {"formula": "MnF2", "space_group": "P4_2/mnm", "share_of_atoms": 0.273, "formation_energy_eV_per_atom": -2.953, "structure_is_from": "the Materials Project"}], "energy_above_that_mixture_meV_per_atom": 44}, "structure": {"cell": {"a": 9.193, "b": 7.054, "c": 4.43, "beta": 104.09}, "sites": [["Mn", "4i", 0.3584, 0, 0.6703], ["Sn", "2a", 0, 0, 0], ["F", "4i", 0.1388, 0, 0.7296], ["F", "4i", 0.4075, 0, 0.2171], ["F", "8j", 0.1289, 0.1998, 0.2443]], "relaxed_in": "r²SCAN+U (U = 1.7 eV on Mn)", "before_relaxation": {"source": "a calculated one from the Alexandria database", "space_group": "C2/m", "cell": {"a": 9.83, "b": 7.178, "c": 4.405, "beta": 92.35}, "sites": [["Mn", "4i", 0.3762, 0, 0.7374], ["Sn", "2a", 0, 0, 0], ["F", "4i", 0.1635, 0, 0.7422], ["F", "4i", 0.405, 0, 0.246], ["F", "8j", 0.0974, 0.2015, 0.2385]]}}, "notes_on_the_results": {"notes": ["Through its 6 F, Mn shares edges with 2 Mn, and corners with 2 Mn (Mn–F–Mn 158°) and 3 Sn. Through its 6 F, Sn shares corners with 6 Mn.", "Occupations of the d shells' natural orbitals, out of 1 for each spin, with U = 1.7 eV on Mn: Mn, majority 1.00 × 3, 0.99 × 2 and minority 0.06, 0.05, 0.03, 0.02 × 2."]}, "run_times": {"relaxation_and_ground_state": ["The learned potential PET-OMat, first guess at the structure, which DFT may not use (11 atoms): 10 s on 4 vCPUs (AMD EPYC).", "r²SCAN+U single point, 9 runs (spin-polarised): from 10 s to 15 s (both of those: 22 atoms, 32 k-points, light settings) on 4 vCPUs (AMD EPYC), summing to 1.9 min.", "r²SCAN+U single point, 12 runs (spin-polarised): from 7 s (22 atoms, 32 k-points, light settings) to 26 s (22 atoms, 144 k-points) on 16 vCPUs (AMD EPYC), summing to 2.3 min.", "r²SCAN+U relaxation, 4 runs (spin-polarised): from 7 s (11 atoms, 64 k-points, 2 steps) to 21 s (22 atoms, 32 k-points, 10 steps) on 16 vCPUs (AMD EPYC), summing to 52 s.", "r²SCAN+U single point with band energies, 3 runs (22 atoms, spin-polarised): from 11 s (24 k-points, bands at 14 k-points) to 49 s (144 k-points, bands at 155 k-points) on 16 vCPUs (AMD EPYC), summing to 83 s.", "r²SCAN+U+SOC single point with band energies (22 atoms, 24 k-points, bands at 14 k-points): 95 s on 16 vCPUs (AMD EPYC).", "Together these used 1.8 vCPU-hours."]}}